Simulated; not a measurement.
{"formula": "Tl2SmDyS4", "space_group": "P2/m", "property": "relaxed structure and formation energy", "method": {"name": "r²SCAN+rVV10", "program": "our DFT code"}, "notes": ["A learned potential took the relaxation's first steps, and DFT finished it. No distortion of lower symmetry was looked for, except any that an order of spins or orbitals brings, so the crystal may be unstable against one.", "The values with spin–orbit coupling rest on a further run, with no atom moved. All the others leave it out. In our tests on six compounds, our DFT code and VASP differed by 0.01 eV per atom on average in the coupling's effect on the formation energy.", "The hull is built from a list of measured and predicted phases of these elements, in the same method. Most of those were relaxed by a learned potential and then loosely by DFT, which in a few left the potential's cell as it was.", "A label such as Tl1 counts that element's sites, in the structure's order.", "Our list of phases has no other structure of this formula, so none was compared.", "Sm and Dy are calculated as trivalent, with their 4f electrons held in the core, so those moments and levels are left out. Their PAW files are pslibrary's, regenerated with an added f projector that was set by agreement with VASP.", "Holding 4f in the core leaves false steps in formation energy from one lanthanide to the next. The energy above the hull mostly cancels these steps. A frozen 4f shell overstates the lanthanides' contraction. In our r²SCAN tests against measured cells, insulators' volumes were typically 2% too large with Pr or Nd and 1 to 2% too small with Dy to Tm, against 0.5% too large with Y, La or Lu. Sm's empty 4f level may really lie below the conduction band, and narrow the gap.", "The gap in r²SCAN+rVV10 is typically 20 to 30% too narrow, by our tests.", "With spin–orbit coupling a gap in r²SCAN+rVV10 is usually too narrow, so it needn't be nearer the real one than the gap without.", "Its values with spin–orbit coupling are our DFT code's without it, plus the changes that VASP finds in r²SCAN, since our DFT code can't add it with our PAW files that hold 4f electrons in the core."], "structure": {"cell": {"a": 6.986, "b": 4.032, "c": 7.805, "beta": 107.35}, "sites": [["Tl", "1a", 0, 0, 0], ["Tl", "1e", 0.5, 0.5, 0], ["Sm", "1f", 0, 0.5, 0.5], ["Dy", "1g", 0.5, 0, 0.5], ["S", "2m", 0.2397, 0, 0.7034], ["S", "2n", 0.2714, 0.5, 0.299]], "relaxed_in": "r²SCAN+rVV10", "before_relaxation": {"source": "a calculated one from the Alexandria database", "space_group": "P2/m", "cell": {"a": 7.065, "b": 4.078, "c": 7.874, "beta": 107.38}, "sites": [["Tl", "1a", 0, 0, 0], ["Tl", "1e", 0.5, 0.5, 0], ["Sm", "1f", 0, 0.5, 0.5], ["Dy", "1g", 0.5, 0, 0.5], ["S", "2m", 0.2387, 0, 0.7009], ["S", "2n", 0.2721, 0.5, 0.3013]]}}, "values": {"formation_energy_eV_per_atom": -1.721, "energy_above_hull_meV_per_atom": 2, "band_gap_eV": 1.75, "gap_is_direct": false, "least_direct_gap_eV": 1.85, "density_g_per_cm3": 6.72, "volume_Å3_per_atom": 26.23, "magnetic_order_without_4f_moments": "none", "formation_energy_with_spin_orbit_eV_per_atom": -1.685, "band_gap_with_spin_orbit_eV": 1.64, "least_direct_gap_with_spin_orbit_eV": 1.83, "dimensions_of_bonding": 3, "is_polar": false, "nearest_neighbours_Å": {"Dy–S": 2.75, "Sm–S": 2.79, "Tl–S": 3.2}, "neighbours": {"Tl1": "6 S at 3.24 Å [TlS₆ octahedron, angles 77 to 103°]", "Tl2": "6 S at 3.20 Å [TlS₆ octahedron, angles 77 to 103°]", "Sm": "6 S (4 at 2.79 and 2 at 2.80 Å) [SmS₆ octahedron, angles 86 to 94°]", "Dy": "6 S at 2.75 Å [DyS₆ octahedron, angles 86 to 94°]", "S1": "1 Dy at 2.75 Å, 2 Sm at 2.79 Å and 3 Tl (2 at 3.20 and 1 at 3.24 Å)", "S2": "2 Dy at 2.75 Å, 1 Sm at 2.80 Å and 3 Tl (1 at 3.20 and 2 at 3.24 Å)"}, "lowest_mixture_of_other_formulas": [{"formula": "TlDyS2", "space_group": "R-3m", "share_of_atoms": 0.5, "formation_energy_eV_per_atom": -1.739, "structure_is_from": "the Materials Project"}, {"formula": "TlSmS2", "space_group": "R-3m", "share_of_atoms": 0.5, "formation_energy_eV_per_atom": -1.707, "structure_is_from": "the Materials Project"}], "energy_above_that_mixture_meV_per_atom": 2}, "notes_on_the_results": {"notes": ["Through its 6 S, Tl1 shares edges with 6 Tl, 4 Sm and 2 Dy, and corners with 6 Dy. Through its 6 S, Tl2 shares edges with 6 Tl, 2 Sm and 4 Dy, and corners with 6 Sm. Through its 6 S, Sm shares edges with 6 Tl, 2 Sm and 4 Dy, and corners with 6 Tl. Through its 6 S, Dy shares edges with 6 Tl, 4 Sm and 2 Dy, and corners with 6 Tl.", "The formation energy is relative to hcp Tl, rhombohedral Sm, hcp Dy (taken without spin, though weak 5d moments would lower that metal by about 20 meV per atom in r²SCAN with 4f frozen) and orthorhombic S₈.", "No moments survive from a start with parallel spins.", "The band gap is indirect, from the zone-boundary point k = (0, 0, 0.5) to a point near k = (0.5, 0.45, −0.5). The least direct gap lies at the zone-boundary point k = (0, 0, 0.5). Here k is in the reciprocal axes of the conventional cell.", "In VASP's r²SCAN, the gap with spin–orbit coupling is 1.70 eV, against 1.81 eV without it. Its band edges weren't searched for again with spin–orbit coupling, so its gap with that may be too wide."], "on_the_method": {"known_error": "On compounds with a large volume per atom in our tests, it missed measured formation enthalpies by 0.06 eV per atom and volumes by 1.7% on average. Its competing phases and elements may have used any of our builds. Put on one zero, their energies agreed within 0.13 meV per atom in nine of ten, but about one magnetic run in fifty ended in another state."}}, "run_times": {"relaxation_and_ground_state": ["The learned potential PET-OMat, first guess at the structure, which DFT may not use (8 atoms): 8 s on 4 vCPUs (Intel Xeon).", "Our DFT code, r²SCAN+rVV10 single point (8 atoms, 48 k-points, spin-polarised): 13 s on 4 vCPUs (Intel Xeon).", "Our DFT code, r²SCAN+rVV10 relaxation (8 atoms, 48 k-points, 5 steps): 20 s on 4 vCPUs (Intel Xeon).", "Our DFT code, r²SCAN+rVV10 relaxation (8 atoms, 200 k-points, 3 steps): 14 s on 16 vCPUs (Intel Xeon).", "Our DFT code, r²SCAN+rVV10 single point with band energies (8 atoms, 48 k-points, bands at 112 k-points): 6 s on 16 vCPUs (Intel Xeon).", "Our DFT code, r²SCAN+rVV10 single point with band energies, 2 runs (8 atoms, 48 k-points): 11 s (bands at 8 k-points) and 12 s (bands at 33 k-points) on 4 vCPUs (Intel Xeon)."]}}